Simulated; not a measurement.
{"formula": "C9H6Br3N", "space_group": "P-1", "property": "refractive index and optical absorption", "method": {"name": "r²SCAN+rVV10 by independent particles, moved to HSE06's gap, without excitons, local fields, phonons or spin–orbit coupling", "program": "dft", "known_error": "In our tests on three crystals of molecules or rare-gas atoms the refractive index was 6 to 9% too high, partly because their relaxed cells are denser than the measured ones."}, "notes": ["Local fields, which are strong in a molecule or a molecular ion, would lower the index most along its bonds, and can halve the birefringence.", "The onsets rest on HSE06's gap, which is too narrow in such crystals, and leave out excitons, which lower a real edge and so take back much of that error, or reverse it. In our two tests, that gap lay 0.3 and 0.4 eV above the measured edge of absorption.", "Coordinates of k are in the reciprocal axes of the conventional cell.", "The remaining notes are on the crystal's structure and ground state.", "In a crystal of molecules, the gap in r²SCAN+rVV10 was typically 35 to 45% narrower than by G₀W₀ in our tests."], "structure": {"cell": {"a": 7.506, "b": 7.974, "c": 9.621, "alpha": 67.79, "beta": 66.43, "gamma": 73.61}, "sites": [["C", "2i", 0.1298, 0.3469, 0.1271], ["C", "2i", 0.1648, 0.2017, 0.4597], ["C", "2i", 0.1959, 0.1083, 0.604], ["C", "2i", 0.2134, 0.1022, 0.3549], ["C", "2i", 0.2676, 0.0161, 0.1445], ["C", "2i", 0.2719, 0.9201, 0.6431], ["C", "2i", 0.2921, 0.9128, 0.3912], ["C", "2i", 0.3205, 0.8212, 0.5381], ["C", "2i", 0.3241, 0.8633, 0.2548], ["H", "2i", -0.0255, 0.3843, 0.1911], ["H", "2i", 0.1059, 0.3464, 0.4308], ["H", "2i", 0.1471, 0.3572, 0.0066], ["H", "2i", 0.215, 0.4412, 0.1217], ["H", "2i", 0.269, 0.0328, 0.0275], ["H", "2i", 0.381, 0.6768, 0.5689], ["N", "2i", 0.2002, 0.1609, 0.2057], ["Br", "2i", 0.1348, 0.2454, 0.7447], ["Br", "2i", 0.31, 0.7953, 0.8432], ["Br", "2i", 0.4211, 0.6287, 0.23]], "relaxed_in": "r²SCAN+rVV10", "starting_structure": "a measured one from the Crystallography Open Database"}, "values": {"refractive_index_at_long_wavelengths": 1.9, "electronic_permittivity": 3.6, "refractive_index_at_589_nm": 1.96, "refractive_index_at_589_nm_by_polarisation": {"at 25° from a": 1.61, "at 33° from b": 2.03, "at 3° from c": 2.19}, "birefringence_at_long_wavelengths": 0.502, "birefringence_at_589_nm": 0.581, "abbe_number": 18, "onset_of_direct_absorption_at_1_per_μm_eV": 3.91, "onset_above_band_gap_eV": 0.1, "onset_of_direct_absorption_at_10_per_μm_eV": 3.98, "direct_absorption_at_589_nm_per_μm": 0, "efficiency_of_an_ideal_solar_cell_0.5_μm_thick_by_direct_absorption_percent": 0.1}, "ground_state": {"method": "r²SCAN+rVV10", "program": "dft", "energy_above_hull_meV_per_atom": 279, "magnetic_order": "none"}, "notes_on_the_results": {"notes": ["Every transition is moved up by 0.73 eV, which makes the least direct gap 3.91 eV, as in HSE06. The band gap in HSE06 is 3.81 eV, and without phonons nothing is absorbed between the two.", "The transition across r²SCAN+rVV10's least direct gap, at a point near k = (0.44, 0.5, 0.32), is weak: its Kane energy 2|p|²/m is 0.22 eV, as a mean over polarisations. The first transition at that point whose mean Kane energy is 1 eV or more lies 0.62 eV higher. But absorption is strong just above that gap, so the transition across the least direct gap doesn't describe the edge.", "Some polarisation reaches 1 per μm at 3.91 eV, and at 4.05 eV all of them do, a spread of 0.14 eV. The first polarisation lies at 43° from c and the last at 28° from a, 83° apart.", "Up to 11 eV, the mean ε₂, smoothed by 0.1 eV, has 6 peaks, of which the lowest in energy and the most prominent are 2.6 at 4.1 eV, 5.2 at 5.0 eV, 2.8 at 5.7 eV and 4.1 at 10.1 eV."]}, "run_times": {"this_property": ["HSE06 single point with band energies (38 atoms, 12 k-points, bands at 7 k-points): 30 s on 16 vCPUs (Intel Xeon).", "r²SCAN+rVV10 single point with independent-particle optics (38 atoms, 36 k-points, 175 bands, k·p interpolation between the k-points): 61 s on 16 vCPUs (Intel Xeon).", "r²SCAN+rVV10 single point with independent-particle optics (38 atoms, 36 k-points, 1 k-point for the optics, 58 empty bands): 38 s on 16 vCPUs (Intel Xeon).", "Together these used 34 vCPU-minutes."]}}